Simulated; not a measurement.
{"formula": "WMoC", "space_group": "P2_1/c", "property": "electric field gradients and quadrupole couplings", "method": {"name": "r²SCAN", "program": "dft", "known_error": "In our tests on 74 crystals, 83 quadrupole couplings of various elements lay typically 10% from the measured ones, and within 25% four times in five, though small ones can be far off."}, "notes": ["The gradients are for atoms at rest. Vzz is the tensor's principal value of largest size. A coupling is the size of eQVzz/h, for the isotope's tabulated quadrupole moment Q (Stone, IAEA, INDC(NDS)-0833, 2021).", "Spin–orbit coupling is left out, which can move the gradients at and beside W. In our tests it moved some heavy elements' by next to nothing, and Bi's in Bi₂Se₃ by over half.", "We haven't compared a gradient at W with measurement, so the known error doesn't cover it."], "caution": "Some of these results are doubtful; see the notes after them.", "values": {"sites": {"W": {"Vzz_1e21_V_per_m2": -17.3, "asymmetry": 0.4}, "Mo": {"Vzz_1e21_V_per_m2": -5.08, "asymmetry": 0.58, "Vzz_axis": "at 37° to its shortest bond (to C)", "isotope": "95Mo", "quadrupole_coupling_size_MHz": 2.7, "highest_NQR_line_MHz": 0.766}, "C": {"Vzz_1e21_V_per_m2": -0.31, "asymmetry": 0.91}}}, "structure": {"cell": {"a": 4.722, "b": 5.206, "c": 7.675, "beta": 127.76}, "sites": [["W", "4e", 0.1386, 0.0811, 0.3794], ["Mo", "4e", 0.3764, 0.58, 0.6252], ["C", "4e", 0.1193, 0.2465, 0.6218]], "relaxed_in": "r²SCAN", "starting_structure": "a calculated one from the Alexandria database"}, "ground_state": {"method": "r²SCAN", "program": "dft", "energy_above_hull_meV_per_atom": 44, "magnetic_order": "none"}, "notes_on_the_results": {"notes": ["By Löwdin's projections, Mo's d orbitals hold 5.17 electrons, and dxy + dx²−y² − (dxz + dyz)/2 − dz² is +0.16, with z along the axis of Vzz. These counts move charge from anions to cations, so they compare only between sites with like neighbours, and to about 0.03 electron. A positive imbalance makes Vzz more positive, but uneven p orbitals, which aren't counted, often outweigh it.", "At W and C, a coarser mesh of k-points may change the gradient by up to a quarter, or by 0.04 × 10²¹ V/m² where it is small.", "Where the asymmetry is near 1, Vzz's sign and axis say little."]}, "run_times": {"this_property": ["r²SCAN single point with electric field gradients, 2 runs (12 atoms): 11 s (576 k-points) and 20 s (1,176 k-points) on 16 vCPUs (AMD EPYC).", "r²SCAN single point (12 atoms, 576 k-points): 14 s on 16 vCPUs (AMD EPYC).", "Together these used 12 vCPU-minutes."]}}